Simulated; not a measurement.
{"formula": "Ba3As2P4O16", "space_group": "C2/c", "property": "point defect", "of": {"defect": "N on O's site", "site": ["O", "8f", 0.1647, 0.4337, 0.339]}, "method": {"name": "HSE06 supercell at one k-point, with the atoms held where r²SCAN left them after a search in PBEsol, and corrected for its size", "program": "VASP 6.6.1, with our DFT code for the band gap and the permittivities, and pydefect 0.10.1 for the correction"}, "notes": ["Only the nearest neighbours are listed, so longer bonds may be left out.", "The remaining notes are on the crystal's structure and ground state.", "The gap in r²SCAN is typically 20 to 30% too narrow, by our tests."], "caution": "Some of these results are doubtful; see the notes after them.", "structure": {"cell": {"a": 20.761, "b": 8.51, "c": 8.934, "beta": 107.73}, "sites": [["Ba", "4e", 0, 0.0321, 0.25], ["Ba", "8f", 0.2125, 0.0695, 0.7742], ["As", "8f", 0.0946, 0.4818, 0.6779], ["P", "8f", 0.1185, 0.2011, 0.0099], ["P", "8f", 0.1413, 0.3057, 0.4436], ["O", "8f", 0.0657, 0.2972, 0.3834], ["O", "8f", 0.0838, 0.07, 0.072], ["O", "8f", 0.0844, 0.3641, 0.0389], ["O", "8f", 0.1027, 0.1924, 0.8319], ["O", "8f", 0.163, 0.381, 0.6169], ["O", "8f", 0.1647, 0.4337, 0.339], ["O", "8f", 0.1823, 0.1588, 0.4561], ["O", "8f", 0.1945, 0.2054, 0.0928]], "relaxed_in": "r²SCAN", "starting_structure": "a guess, made by putting other elements into another crystal's structure, and relaxing or resizing it with learned potentials"}, "values": {"host_band_gap_eV": 6.17, "stable_charges": [1, 0, -1], "transition_levels": [{"charges": "+1/0", "above_valence_band_eV": 1.69, "below_conduction_band_eV": 4.48}, {"charges": "0/-1", "above_valence_band_eV": 1.74, "below_conduction_band_eV": 4.42}]}, "ground_state": {"method": "r²SCAN", "program": "our DFT code", "energy_above_hull_meV_per_atom": 0, "magnetic_order": "none"}, "notes_on_the_results": {"notes": ["Charges from +1 to −1 were calculated, in a supercell of 100 atoms whose images lie 11.2 Å apart. There, at one mean-value k-point, away from Γ, VASP relaxed twelve defect structures with PBEsol, and then, with r²SCAN, the best at each charge that the defect held. A relaxation stops, often at its first step in the second functional, once it is predicted to gain under 4 meV more in the first or 8 meV in the second, and that gain is counted. One that runs out of steps may have up to 50 meV left. The size correction (after Kumagai and Oba) uses a static permittivity of 7.0 to 10.0 by axis. Of three sites it is on the one that is lowest at a charge of −1, by 1.40 and 1.86 eV in PBEsol. Its other charges were started only there, and on another site its levels may differ. Of the eight sites that O has, only three were calculated.", "VASP then ran HSE06 on three of the defect's structures and on the perfect cell, with the atoms held. Those are the states that were stable in r²SCAN or might become so, and the hybrid hasn't tested any other charge. The valence-band top is the perfect cell's highest level, moved by r²SCAN's step from its k-point to the true top, and the gap of 6.2 eV is HSE06's by our DFT code.", "As the Fermi level rises through the gap, the defect's charge goes from +1 to 0, then −1. (+1/0) lies 1.69 eV above the valence-band top and 4.48 eV below the conduction-band bottom. (0/−1) lies 1.74 eV above the valence-band top and 4.42 eV below the conduction-band bottom.", "Counting from the valence-band top, the study from r²SCAN's energies, in the same gap, has (+1/0) at 1.46 eV; (0/−1) at 1.83 eV.", "At a charge of −1, it has 1 P at 1.60 Å and 1 As at 1.79 Å, where O had 1 P at 1.60 Å and 1 As at 1.85 Å. At a charge of 0, with one unpaired electron and 73% of the atoms' spin on one N, it has 1 P at 1.67 Å and 1 As at 1.86 Å, where O had 1 P at 1.60 Å and 1 As at 1.85 Å. At a charge of +1, it has 1 P at 1.65 Å and 1 As at 1.72 Å, where O had 1 P at 1.60 Å and 1 As at 1.85 Å, and lies 0.5 Å off the site, and 2 O atoms have moved 1.2 to 1.5 Å off their sites.", "The charge 0 is stable by only 0.03 eV, which is within this method's error, so it may not be stable at all. HSE06 often makes so wide a gap too narrow, by a few tenths of an eV or, in the widest, by over 2 eV, so levels may lie further from one edge or both than is given, and one just inside the true gap may be missed."], "on_the_method": {"known_error": "Only two deep acceptors' levels were checked, which were 0.06 and 0.13 eV deeper than measured."}}, "run_times": {"this_property": ["Our DFT code, r²SCAN single point (50 atoms, 15 k-points): 16 s on 16 vCPUs (Intel Xeon).", "Our DFT code, HSE06 single point with band energies (50 atoms, 9 k-points, bands at 3 k-points): 8.6 min on 16 vCPUs (Intel Xeon).", "Our DFT code, r²SCAN single point with band energies (50 atoms, 36 k-points, bands at 4 k-points): 11 s on 16 vCPUs (AMD EPYC).", "Our DFT code, r²SCAN DFPT Γ-point phonons, permittivity and Born charges with their ground state (50 atoms, 15 k-points, further k-points of its own for the field's response): 4.7 min on 16 vCPUs (Intel Xeon).", "pydefect, finite-size charge corrections, 13 runs: 2 to 3 s each on 4 vCPUs (AMD EPYC), summing to 31 s.", "Its runs, timed or not, include those on the perfect crystal, and the semilocal search for the defect's structures."]}}